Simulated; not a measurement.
{"formula": "C14H8Br2", "space_group": "P2_1", "property": "band gap under pressure", "method": {"name": "r²SCAN+rVV10, from cells of slightly less and more volume with the shape and atoms relaxed, at 0 K", "program": "dft", "known_error": "In our tests of r²SCAN on nine mostly stiff crystals without moments, the gap's dE/d ln V was on average 1.0 eV from the measured one and its dE/dP 7 meV per GPa, though a soft crystal's error per GPa can be many times that."}, "notes": ["Its molecules, chains or layers are only weakly bound to one another, so the modulus, and any slope per GPa, is rough.", "The remaining notes are on the crystal's structure and ground state.", "In a crystal of molecules, the gap in r²SCAN+rVV10 was typically 35 to 45% narrower than by G₀W₀ in our tests."], "caution": "Some of these results are doubtful; see the notes after them.", "values": {"gap_slope_with_pressure_meV_per_GPa": -82.5, "gap_slope_with_log_volume_eV": 1.02, "least_direct_gap_slope_with_log_volume_eV": 0.6, "hydrostatic_bulk_modulus_GPa": 12.3}, "structure": {"cell": {"a": 6.815, "b": 3.886, "c": 20.286, "beta": 94.3}, "sites": [["C", "2a", -0.0031, -0.0016, 0.2842], ["C", "2a", 0.0071, 0.0803, 0.2149], ["C", "2a", 0.0134, 0.2459, 0.0796], ["C", "2a", 0.0371, 0.3422, 0.5812], ["C", "2a", 0.1341, 0.7671, 0.3877], ["C", "2a", 0.1471, 0.8309, 0.8866], ["C", "2a", 0.1557, 0.7472, 0.8194], ["C", "2a", 0.1531, 0.8401, 0.3222], ["C", "2a", 0.1772, 0.5816, 0.6847], ["C", "2a", 0.1702, 0.0739, 0.1136], ["C", "2a", 0.1709, 0.995, 0.1797], ["C", "2a", 0.1899, 0.5, 0.6176], ["C", "2a", 0.327, 0.8264, 0.7862], ["C", "2a", 0.3375, 0.7457, 0.7214], ["H", "2a", 0.0195, 0.3101, 0.0279], ["H", "2a", 0.0491, 0.2783, 0.5297], ["H", "2a", 0.2707, 0.9632, 0.912], ["H", "2a", 0.2892, 0.7776, 0.3007], ["H", "2a", 0.2962, 0.8618, 0.2036], ["H", "2a", 0.3235, 0.5635, 0.5944], ["H", "2a", 0.4483, 0.9524, 0.8143], ["H", "2a", 0.4675, 0.8061, 0.6957], ["Br", "2a", 0.3488, 0.5653, 0.4393], ["Br", "2a", 0.3835, 0.9321, 0.0649]], "relaxed_in": "r²SCAN+rVV10", "starting_structure": "a measured one from the Crystallography Open Database"}, "ground_state": {"method": "r²SCAN+rVV10", "program": "dft", "energy_above_hull_meV_per_atom": 154, "band_gap_eV": 2.97, "magnetic_order": "none"}, "notes_on_the_results": {"notes": ["With 2% less and more volume (steps of 0.02 in ln V), and the shape and atoms relaxed, the pressure changes by +0.27 and −0.23 GPa, which is a bulk modulus of 12.3 GPa. Each 1% of volume changes a by 0.30%, b by 0.49% and c by 0.20%, and the angles too.", "The r²SCAN+rVV10 gap changes by −21 meV when squeezed and by +19 meV when stretched, so dE/d ln V is 1.02 eV and dE/dP is −82.5 meV per GPa.", "The least direct gap changes by −13 meV when squeezed and by +12 meV when stretched, so its dE/d ln V is 0.60 eV and its dE/dP is −49.0 meV per GPa.", "A slope of under 1 eV in the volume is within the method's error, so even its sign is unsure."]}, "run_times": {"this_property": ["r²SCAN+rVV10 relaxation in a fixed cell, 9 runs (48 atoms, 80 k-points): from 24 s (4 steps) to 85 s (6 steps) on 16 vCPUs, summing to 7.4 min.", "r²SCAN+rVV10 single point with band energies, 3 runs (48 atoms, 18 k-points, bands at 39 k-points): 18 to 39 s each on 16 vCPUs (Intel Xeon), summing to 88 s.", "Together these used 2.4 vCPU-hours."]}}